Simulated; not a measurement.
{"formula": "CsAgCeCl6", "space_group": "P-31c", "property": "Bader charges", "method": {"name": "r²SCAN+rVV10, with Bader's analysis of the density", "program": "our DFT code", "known_error": "In our tests on over 100 crystals, our DFT code's and VASP's mean charges of an element differed by 0.01 e in the median, and by about 0.3 e at most, in perchlorates, where our DFT code's match a calculation with all the electrons."}, "notes": ["A Bader charge is not an oxidation state: in a salt it's usually smaller, and in an alloy it also counts how the atoms share the space.", "Our own script averages the atoms' charges, and gives any maximum of the density on a bond between two like atoms of a non-metal or metalloid to those atoms.", "The remaining notes are on the crystal's structure and ground state.", "r²SCAN+rVV10 puts Cu's and Ag's filled d levels too high, so such a compound's gap is typically 1 to 2 eV too narrow, and can close."], "structure": {"cell": {"a": 6.751, "c": 15.987}, "sites": [["Cs", "2b", 0, 0, 0], ["Ag", "2c", "1/3", "2/3", 0.25], ["Ce", "2d", "2/3", "1/3", 0.25], ["Cl", "12i", 0.0091, 0.36, 0.6526]], "relaxed_in": "r²SCAN+rVV10", "starting_structure": "a calculated one from the Alexandria database"}, "values": {"mean_charges_e": {"Cs": 0.9, "Ag": 0.66, "Ce": 2.22, "Cl": -0.63}, "mean_basin_volumes_Å3": {"Cs": 38.5, "Ag": 18.8, "Ce": 17.6, "Cl": 33.4}}, "ground_state": {"method": "r²SCAN+rVV10", "program": "our DFT code", "energy_above_hull_meV_per_atom": 59, "magnetic_order": "none"}, "notes_on_the_results": {"notes": ["The basins leave out 13% of the cell, where the density is under 0.001 electrons per bohr³."]}, "run_times": {"this_property": ["Our DFT code, r²SCAN+rVV10 single point with Bader charges (18 atoms, 75 k-points): 27 s on 16 vCPUs (AMD EPYC)."]}}